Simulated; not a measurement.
{"formula": "Sr2CuTaO6", "space_group": "Fm-3m", "property": "band gap", "method": {"name": "HSE06, without phonons or spin–orbit coupling, but for the values that name the coupling", "program": "dft", "known_error": "In our tests on nine magnetic oxides of copper, HSE06's gap was always wider than the measured one, by 1.4 eV on average."}, "notes": ["Whether the gap is direct is judged in the zone of the magnetic cell, which is twice as large as the crystal's primitive cell and folds its bands.", "That is with the moments along c, and is only an estimate, since a magnet's band edges may be other states in the two methods.", "The remaining notes are on the crystal's structure and ground state.", "r²SCAN can choose the wrong magnetic order, or give one to a crystal that really has none."], "values": {"band_gap_eV": 2.47, "gap_type": "indirect", "least_direct_gap_eV": 2.54, "band_gap_with_spin_orbit_eV": 2.43}, "structure": {"cell": {"a": 7.874}, "sites": [["Sr", "8c", 0.25, 0.25, 0.25], ["Cu", "4a", 0, 0, 0], ["Ta", "4b", 0.5, 0.5, 0.5], ["O", "24e", 0.25, 0, 0]], "relaxed_in": "r²SCAN", "starting_structure": "a calculated one from the Open Quantum Materials Database"}, "ground_state": {"method": "r²SCAN", "program": "dft", "energy_above_hull_meV_per_atom": 29, "band_gap_eV": 1.28, "band_gap_with_spin_orbit_eV": 1.24, "magnetic_order": "antiferromagnetic"}, "notes_on_the_results": {"notes": ["The gap with spin–orbit coupling is HSE06's, less the 0.04 eV that the coupling takes from the gap in r²SCAN on this structure."]}, "run_times": {"this_property": ["HSE06 single point with band energies (20 atoms, 32 k-points, bands at 2 k-points, spin-polarised): 43 s on 16 vCPUs (AMD EPYC)."]}}